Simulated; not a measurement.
{"formula": "YOsPO", "space_group": "P4/nmm", "property": "electric field gradients and quadrupole couplings", "method": {"name": "r²SCAN", "program": "dft", "known_error": "These runs use's own PAW data, which differ from the ground state's."}, "notes": ["The gradients are for atoms at rest. Vzz is the tensor's principal value of largest size. A coupling is the size of eQVzz/h, for the isotope's tabulated quadrupole moment Q (Stone, IAEA, INDC(NDS)-0833, 2021).", "Spin–orbit coupling is left out, which can move the gradients at and beside Os. In our tests it moved some heavy elements' by next to nothing, and Bi's in Bi₂Se₃ by over half.", "We haven't compared a gradient at Os with measurement, so the known error doesn't cover it."], "caution": "Some of these results are doubtful; see the notes after them.", "structure": {"origin_choice": 2, "cell": {"a": 3.98, "c": 7.919}, "sites": [["Y", "2c", 0.25, 0.25, 0.367], ["Os", "2a", 0.75, 0.25, 0], ["P", "2c", 0.25, 0.25, 0.8464], ["O", "2b", 0.75, 0.25, 0.5]], "relaxed_in": "r²SCAN", "starting_structure": "a calculated one from the Open Quantum Materials Database"}, "values": {"sites": {"Y": {"Vzz_1e21_V_per_m2": 5.89, "asymmetry": 0.0}, "Os": {"Vzz_1e21_V_per_m2": 23.3, "asymmetry": 0.0, "Vzz_axis": "along c", "isotope": "189Os", "quadrupole_coupling_size_MHz": 484, "highest_NQR_line_MHz": 242}, "P": {"Vzz_1e21_V_per_m2": -3.93, "asymmetry": 0.0}, "O": {"Vzz_1e21_V_per_m2": 0.23, "asymmetry": 0.0, "isotope": "17O", "quadrupole_coupling_size_MHz": 0.14, "highest_NQR_line_MHz": 0.042}}}, "ground_state": {"method": "r²SCAN", "program": "dft", "energy_above_hull_meV_per_atom": 14, "magnetic_order": "none"}, "notes_on_the_results": {"notes": ["By Löwdin's projections in the DFT code, Os's d orbitals hold 7.29 electrons, and dxy + dx²−y² − (dxz + dyz)/2 − dz² is −0.28, with z along the axis of Vzz. These counts move charge from anions to cations, so they compare only between sites with like neighbours, and to about 0.03 electron. A positive imbalance makes Vzz more positive, but uneven p orbitals, which aren't counted, often outweigh it.", "At Y, P and O, a coarser mesh of k-points may change the gradient by up to a quarter, or by 0.04 × 10²¹ V/m² where it is small."]}, "run_times": {"this_property": ["r²SCAN single point with electric field gradients (8 atoms, 3,150 k-points): 73 s on 4 vCPUs (Intel Xeon).", "r²SCAN single point with electric field gradients on a coarser k-mesh as a check (8 atoms, 1,440 k-points): 25 s on 4 vCPUs (Intel Xeon).", "r²SCAN single point (8 atoms, 810 k-points): 20 s on 4 vCPUs (Intel Xeon).", "Together these used 7.9 vCPU-minutes."]}}